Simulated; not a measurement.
{"formula": "Y2Te2S", "space_group": "Ibam", "property": "relaxed structure and formation energy", "method": {"name": "r²SCAN+rVV10", "program": "dft", "known_error": "On compounds with a large volume per atom in our tests, it missed measured formation enthalpies by 0.06 eV per atom and volumes by 1.7% on average. Its competing phases and elements may have used one too. Put on one zero, their energies agreed within 0.13 meV per atom in nine of ten, but about one magnetic run in fifty ended in another state."}, "notes": ["A learned potential took the relaxation's first steps, and DFT finished it. No distortion of lower symmetry was looked for, except any that an order of spins or orbitals brings, so the crystal may be unstable against one.", "The values with spin–orbit coupling rest on a further run, with no atom moved. All the others leave it out.", "The hull is built from a list of measured and predicted phases of these elements, in the same method. Most of those were relaxed by a learned potential and then loosely by DFT, which in a few left the potential's cell as it was.", "In our tests the cohesive energies of 22 transition metals missed by 0.4 eV per atom on average, and a compound carries its elements' errors in proportion.", "The formation energy is relative to hcp Y (ferromagnetic in r²SCAN+rVV10, unlike the real metal; the moments lower that metal by about 40 meV per Y atom), trigonal Te and orthorhombic S₈.", "Our list of phases has no other structure of this formula, so none was compared."], "caution": "Some of these results are doubtful; see the notes after them.", "structure": {"cell": {"a": 7.928, "b": 11.557, "c": 6.384}, "sites": [["Y", "8j", 0.2335, 0.1002, 0], ["Te", "8j", 0.1274, 0.3524, 0], ["S", "4a", 0, 0, 0.25]], "relaxed_in": "r²SCAN+rVV10", "before_relaxation": {"source": "a calculated one from the Alexandria database", "space_group": "Ibam", "cell": {"a": 8.001, "b": 11.619, "c": 6.412}, "sites": [["Y", "8j", 0.2325, 0.1, 0], ["Te", "8j", 0.1256, 0.3532, 0], ["S", "4a", 0, 0, 0.25]]}}, "values": {"formation_energy_eV_per_atom": -1.873, "energy_above_hull_meV_per_atom": 60, "cohesive_energy_eV_per_atom": 5.23, "band_gap_eV": 0.23, "gap_is_direct": false, "least_direct_gap_eV": 0.98, "density_g_per_cm3": 5.28, "volume_Å3_per_atom": 29.24, "magnetic_order": "none", "formation_energy_with_spin_orbit_eV_per_atom": -1.866, "band_gap_with_spin_orbit_eV": 0.14, "least_direct_gap_with_spin_orbit_eV": 0.96, "dimensions_of_bonding": 3, "is_polar": false, "nearest_neighbours_Å": {"Y–S": 2.7, "Y–Te": 3.03}, "neighbours": {"Y": "2 S at 2.70 Å (72° apart) and 5 Te at 3.03 to 3.42 Å [distorted YS₂Te₅ pentagonal bipyramid]", "Te": "5 Y at 3.03 to 3.42 Å", "S": "4 Y at 2.70 Å"}, "shortest_distances_of_other_pairs_Å": {"Y–Y": 3.94}, "lowest_mixture_of_other_formulas": [{"formula": "Y2Te3", "space_group": "Fddd", "share_of_atoms": 0.667, "formation_energy_eV_per_atom": -1.685, "structure_is_from": "the Materials Project"}, {"formula": "Y2S3", "space_group": "Pnma", "share_of_atoms": 0.333, "formation_energy_eV_per_atom": -2.427, "structure_is_from": "the Materials Project"}], "energy_above_that_mixture_meV_per_atom": 60}, "notes_on_the_results": {"notes": ["With a gap as narrow as this crystal's, r²SCAN+rVV10 can put the wrong valley lowest, as it does in Ge.", "Through its 5 Te and 2 S, Y shares faces with 2 Y, edges with 6 Y, and corners with 8 Y.", "The Y₂S₃ in the mixture lies 10 meV per atom below a measured form, which is in space group P2_1/m (COD 4030479).", "No moments survive from a start with parallel spins.", "The band gap is indirect, from Γ to the zone-boundary point k = (0, 1, 0). The least direct gap lies at the zone-boundary point k = (0, 1, 0). Here k is in the reciprocal axes of the conventional cell.", "In r²SCAN+rVV10, a gap as narrow as this crystal's is often half the real one, or less."]}, "run_times": {"relaxation_and_ground_state": ["The learned potential PET-MAD, first guess at the structure, which DFT may not use (10 atoms): 10 s on 4 vCPUs (Intel Xeon).", "r²SCAN+rVV10 single point, 6 runs (10 atoms): from 8 s (48 k-points, light settings) to 18 s (144 k-points) on 4 vCPUs (AMD EPYC), summing to 80 s.", "r²SCAN+rVV10 relaxation (10 atoms, 72 k-points, 5 steps): 7 s on 16 vCPUs (AMD EPYC).", "r²SCAN+rVV10 single point with band energies (10 atoms, 72 k-points, bands at 122 k-points): 12 s on 16 vCPUs (AMD EPYC).", "r²SCAN+rVV10 single point with band energies (10 atoms, 72 k-points, bands at 20 k-points): 13 s on 4 vCPUs (AMD EPYC).", "r²SCAN+rVV10+SOC single point with band energies (10 atoms, 48 k-points, bands at 11 k-points): 15 s on 16 vCPUs (AMD EPYC).", "Together these used 16 vCPU-minutes."]}}